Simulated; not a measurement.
{"series": "Loss of F from AsFZ2 as a radical, in the gas", "what_changes": "the ligand Z, which stays", "about": "These values are gathered from the members' own records, and the series may have further members that aren't given here. A pair of members is compared in the methods that have both. The methods disagree on it if two put it in opposite orders, each by more than any stated margin, and it's otherwise too close to tell if one is within that margin. Signs are counted likewise. A percentage is null where the mean size is within the margin. Agreement between methods doesn't show that they're right.", "quantities": [{"quantity": "the reaction's enthalpy at 298 K, in kJ/mol", "methods_and_checks": ["Single points, in Gaussian bases, on PBE0-D3(BJ) structures, with shared vibrational and spin–orbit terms. CCSD(T) is in a triple-zeta basis, with MP2's correction to quadruple zeta. A member may never have been made. The check that follows covers only the members that are marked as within it. On 36 measured main-group bond enthalpies (nearly all to H, halogens or alkyls, and none of them to Ga or In), ωB97M-V is off by a mean of 10 kJ/mol (3.1%), and passes the marks that were set beforehand."], "members": [{"member": "AsMe2F (Z = Me)", "note": "It's within the check.", "ωB97M-V": 453.3, "PBE0-D3(BJ)": 441.0, "r²SCAN-D4": 449.3, "ωB97M(2)": 455.2, "CCSD(T)": 446.3}, {"member": "AsF3 (Z = F)", "note": "It's within the check.", "ωB97M-V": 482.9, "PBE0-D3(BJ)": 471.8, "r²SCAN-D4": 484.2, "ωB97M(2)": 486.0, "CCSD(T)": 480.1}, {"member": "AsFCl2 (Z = Cl)", "note": "It's within the check.", "ωB97M-V": 438.6, "PBE0-D3(BJ)": 427.6, "r²SCAN-D4": 439.1, "ωB97M(2)": 441.4, "CCSD(T)": 431.9}], "agreement": {"margin": 4.0, "all methods": {"on_each_member's_sign": {"agree": 3, "disagree": 0}, "on_each_pair's_order": {"agree": 3, "disagree": 0}}, "PBE0-D3(BJ) against ωB97M-V": {"on_each_member's_sign": {"agree": 3, "disagree": 0}, "on_each_pair's_order": {"agree": 3, "disagree": 0}, "mean_difference": -11.5, "mean_absolute_difference_as_percent_of_the_mean_size": 2.5, "mean_absolute_difference_in_changes_between_members_as_percent_of_their_mean_size": 2.9}, "r²SCAN-D4 against ωB97M-V": {"on_each_member's_sign": {"agree": 3, "disagree": 0}, "on_each_pair's_order": {"agree": 3, "disagree": 0}, "mean_difference": -0.733, "mean_absolute_difference_as_percent_of_the_mean_size": 0.4, "mean_absolute_difference_in_changes_between_members_as_percent_of_their_mean_size": 12.0}, "ωB97M(2) against ωB97M-V": {"on_each_member's_sign": {"agree": 3, "disagree": 0}, "on_each_pair's_order": {"agree": 3, "disagree": 0}, "mean_difference": 2.6, "mean_absolute_difference_as_percent_of_the_mean_size": 0.6, "mean_absolute_difference_in_changes_between_members_as_percent_of_their_mean_size": 2.7}, "CCSD(T) against ωB97M-V": {"on_each_member's_sign": {"agree": 3, "disagree": 0}, "on_each_pair's_order": {"agree": 3, "disagree": 0}, "mean_difference": -5.5, "mean_absolute_difference_as_percent_of_the_mean_size": 1.2, "mean_absolute_difference_in_changes_between_members_as_percent_of_their_mean_size": 9.5}}}, {"quantity": "the length of the bond that breaks, in Å", "methods_and_checks": ["Relaxed in PBE0-D3(BJ), in the DFT code. On 33 measured gas-phase bond lengths, PBE0-D3(BJ) is off by a mean of 0.009 Å (0.5%), and passes the marks that were set beforehand."], "members": [{"member": "AsMe2F (Z = Me)", "PBE0-D3(BJ)": 1.765}, {"member": "AsF3 (Z = F)", "PBE0-D3(BJ)": 1.715}, {"member": "AsFCl2 (Z = Cl)", "PBE0-D3(BJ)": 1.729}]}]}